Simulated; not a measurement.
{"formula": "CsHgBe2F8", "space_group": "C2/m", "property": "altermagnetism and spin splitting", "method": {"name": "r²SCAN", "program": "dft", "known_error": "Its classing of a given order agreed with a second analysis for all 137 antiferromagnets in our tests, so it is as sure as the calculated order and structure."}, "notes": ["These values belong to the calculated collinear order, which may well not be the real one, and another order would have others.", "In the calculated order, spins are opposed in half of the Hg–Hg pairs at 4.88 Å and in all at 5.57 Å. The real crystal's pattern can be another.", "The values leave out spin–orbit coupling.", "The remaining notes are on the crystal's structure and ground state.", "r²SCAN can choose the wrong magnetic order, or give one to a crystal that really has none."], "caution": "The crystal's structure or ground state is in some doubt; see the notes after the results.", "structure": {"cell": {"a": 8, "b": 5.574, "c": 8.732, "beta": 99.65}, "sites": [["Cs", "2a", 0, 0, 0], ["Hg", "2c", 0, 0, 0.5], ["Be", "4i", 0.3969, 0, 0.7048], ["F", "4i", 0.262, 0, 0.5418], ["F", "4i", 0.322, 0, 0.8488], ["F", "8j", 0.0046, 0.2715, 0.6909]], "relaxed_in": "r²SCAN", "starting_structure": "a calculated one from the Alexandria database"}, "values": {"is_altermagnet": false, "largest_spin_moment_within_a_sphere_μB": 0.3}, "ground_state": {"method": "r²SCAN", "program": "dft", "energy_above_hull_meV_per_atom": 66, "magnetic_order": "antiferromagnetic"}, "notes_on_the_results": {"notes": ["It isn't an altermagnet, since a translation takes one spin's atoms to the other's, which makes the two spins' bands the same at every k-point. None of the orders that were searched is one.", "The remaining notes are on the crystal's structure and ground state.", "In r²SCAN, a gap as narrow as this crystal's is often half the real one, or less."]}}